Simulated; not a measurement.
{"formula": "LiAsSe2", "space_group": "Cc", "property": "point defect", "of": {"defect": "Se on As's site"}, "method": {"name": "HSE06 supercell at one k-point, with the atoms held where r²SCAN left them after a search in PBEsol, and corrected for its size", "program": "VASP 6.6.1, with our DFT code for the band gap and the permittivities, and pydefect 0.10.1 for the correction"}, "notes": ["Charges from +1 to −1 were calculated, in a supercell of 48 atoms whose images lie 10.7 Å apart. There, at one mean-value k-point, away from Γ, VASP relaxed eleven defect structures with PBEsol, and then, with r²SCAN, the best at each charge that the defect held. A relaxation stops, often at its first step in the second functional, once it is predicted to gain under 4 meV more in the first or 8 meV in the second, and that gain is counted. One that runs out of steps may have up to 50 meV left. The size correction (after Kumagai and Oba) uses a static permittivity of 10.9 to 18.7 by axis.", "Only the nearest neighbours are listed, so longer bonds may be left out."], "caution": "The crystal's structure or ground state is in some doubt; see the notes after the results.", "values": {"host_band_gap_eV": 1.28, "stable_charges": [1, -1], "further_charges_may_be_stable": true, "transition_levels": [{"charges": "+1/-1", "above_valence_band_eV": 0.65, "below_conduction_band_eV": 0.64}]}, "structure": {"cell": {"a": 12.48, "b": 5.612, "c": 5.637, "beta": 112.72}, "sites": [["Li", "4a", 0, 0.2323, 0], ["As", "4a", 0.2155, 0.283, 0.6711], ["Se", "4a", 0.0136, 0.2634, 0.5193], ["Se", "4a", 0.2574, 0.2869, 0.2768]], "relaxed_in": "r²SCAN", "starting_structure": "a measured one from the Crystallography Open Database"}, "ground_state": {"method": "r²SCAN", "program": "our DFT code", "energy_above_hull_meV_per_atom": 0, "magnetic_order": "none"}, "notes_on_the_results": {"notes": ["VASP then ran HSE06 on three of the defect's structures and on the perfect cell, with the atoms held. Those are the states that were stable in r²SCAN or might become so, and the hybrid hasn't tested any other charge. The valence-band top is the perfect cell's highest level, moved by r²SCAN's step from its k-point to the true top, and the gap of 1.3 eV is HSE06's by our DFT code.", "As the Fermi level rises through the gap, the defect's charge goes from +1 to −1. (+1/−1) lies 0.65 eV above the valence-band top and 0.64 eV below the conduction-band bottom. It takes more than one electron at once, but there the charge 0 lies 0.01 eV higher, so near that a negative U isn't shown.", "Counting from the valence-band top, the study from r²SCAN's energies, in the same gap, has (+1/0) at 0.54 eV; (0/−1) at 0.61 eV.", "At a charge of +1, it has 3 Se at 2.30 to 2.50 Å, where As had 3 Se at 2.33 to 2.49 Å. At a charge of −1, it has 2 Se at 2.34 to 2.38 Å, where As had 3 Se at 2.33 to 2.49 Å (of which 1 Se is now 3.14 Å away), and lies 0.3 Å off the site.", "The remaining notes are on the crystal's structure and ground state.", "Learned potentials relaxed some other structures of this formula and put them higher, and DFT didn't calculate them, so one may still be lower.", "At its size, the gap in r²SCAN is typically 20 to 40% too narrow, by our tests, and can be under half the real one."], "on_the_method": {"known_error": "This sort of defect wasn't checked systematically, but donors' levels deeper than 0.1 eV were 0.3 eV from measured ones on average, and anion vacancies' 0.5 eV."}}, "run_times": {"this_property": ["Our DFT code, r²SCAN single point (8 atoms, 48 k-points): 11 s on 4 vCPUs (AMD EPYC).", "Our DFT code, HSE06 single point with band energies (8 atoms, 100 k-points, bands at 3 k-points): 2.2 min on 16 vCPUs (AMD EPYC).", "Our DFT code, r²SCAN single point with band energies (8 atoms, 5×5×5 k-mesh, bands at 4 k-points): 14 s on 4 vCPUs (AMD EPYC).", "Our DFT code, r²SCAN DFPT Γ-point phonons, permittivity and Born charges with their ground state (8 atoms, 128 k-points, 432-point k-mesh for the density and further k-points of its own for the field's response): 2.6 min on 16 vCPUs (AMD EPYC).", "pydefect, finite-size charge corrections, 12 runs: 2 to 4 s each on 4 vCPUs (AMD EPYC), summing to 38 s.", "Its runs, timed or not, include those on the perfect crystal, and the semilocal search for the defect's structures."]}}